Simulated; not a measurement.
{"subject": "GaAs with C on 1.56% of the Ga sites (3.4×10²⁰ cm⁻³)", "series": ["Dopants on 1.56% of the Ga sites of GaAs (3.4×10²⁰ cm⁻³)", "C on Ga in GaAs"], "host": {"name": "GaAs", "space_group": "F-43m", "conventional_vectors_ang": {"a": [5.668, 0.0, 0.0], "b": [0.0, 5.668, 0.0], "c": [0.0, 0.0, 5.668]}, "about": "Its lattice was relaxed beforehand in our DFT code, with r²SCAN.", "conduction_edge_at": "Γ", "valence_edge_at": "Γ"}, "cell": {"about": "One neutral dopant in a periodic cell with the undoped lattice, so the dopants form an ordered array, all of them substitutional, with no pairs, clusters or compensating defects. It doesn't show whether so much can be dissolved, or how much of it would be active in a real sample. In particular, one neutral dopant can't form a negative DX centre by taking another's electron.", "formula": "Ga63As64C", "nearest_dopants_apart_ang": 16.0, "vectors_ang": [[0.0, 11.336, 11.336], [11.336, 0.0, 11.336], [11.336, 11.336, 0.0]]}, "structure": {"method": "r²SCAN in VASP 6.6.1 (our patched build), on a k-mesh of 3×3×3, through Γ, with our own optimiser. PBEsol first relaxed 6 starts with no symmetry in a cell of 64 atoms: the dopant on its site, with its neighbours moved out or in, with a bond broken in either of two ways, and shaken. r²SCAN then relaxed the lowest few there, each with the symmetry that it nearly had, and the best once more with no symmetry and a bond stretched. The lowest, and up to three others that might be lower at this concentration, were then relaxed in this cell. A form with less symmetry is taken only if it's lower by about 0.03 eV. In r²SCAN, a dopant whose valence differs from the replaced atom's began with a moment, and unless one is given lost it, or was lower without it. A hybrid's own relaxation, which wasn't run, might trap a carrier that this leaves free.", "site": "Ga site, beside 4 As", "point_group": "-43m", "keeps_the_site's_symmetry": true, "dopant's_move_ang": 0.0, "bonds_ang": ["As 2.158", "As 2.158", "As 2.158", "As 2.158"], "the_replaced_atom's_bonds_ang": ["As 2.454", "As 2.454", "As 2.454", "As 2.454"], "atoms_near_the_dopant_ang": ["C 0.000 0.000 0.000", "As 1.246 -1.246 -1.246", "As -1.246 -1.246 1.246", "As 1.246 1.246 1.246", "As -1.246 1.246 -1.246", "Ga 2.779 2.779 -0.014", "Ga -2.779 -2.779 -0.014", "Ga 2.779 -0.014 2.779", "Ga 0.014 -2.779 2.779", "Ga -2.779 -0.014 -2.779", "Ga 0.014 2.779 -2.779", "Ga -0.014 2.779 2.779", "Ga -2.779 0.014 2.779", "Ga -2.779 2.779 0.014", "Ga -0.014 -2.779 -2.779", "Ga 2.779 0.014 -2.779", "Ga 2.779 -2.779 0.014"]}, "lattice_strain": {"method": "r²SCAN in VASP 6.6.1 (our patched build): the doped cell's stress, less the undoped cell's and corrected for the plane waves' cutoff and the forces left on its atoms, over the host's stiffness. This is the strain that would free the cell, to first order, averaged over the dopant's orientations. It includes the free carriers' own effect. The bands below are at the undoped lattice, and the gap's further change is the undoped host's under this strain, in r²SCAN.", "known_error": "Against measured lattices, for 17 dopants in Si, Ge, diamond, GaAs, GaSb and two oxides, the median error in the strain over the dopants' density was 0.25 Å³, or 9%, with every sign right, which passed our check. In those oxides, Nb's in SrTiO₃ was 1% too large, and Sn's in In₂O₃ 37% too small. It has no layered host.", "mean_linear_strain_percent": -0.21, "linear_strain_over_the_dopants'_density_ang3": -6.11, "gap's_further_change_eV": 0.05}, "bands": {"method": "Each method is a self-consistent run in VASP 6.6.1 (our patched build) on the structure above, with a Gaussian smearing of 0.08 eV and no spin–orbit coupling. Our own script unfolds its orbitals by projecting them on the host's Bloch states. A doped cell's band edge is where most of the weight of the host's edge state has gone, so the dopant's own states may lie in the gap beyond it. Where the dopant splits degenerate states, an edge or valley is the mean of those that fold onto one k-point of the cell. Changes are from the same cell with no dopant, and an edge's own shift is against the mean potential at the cores of the host's atoms beyond the dopant's neighbours. A share on an atom is that of the weight within all the atoms' spheres. Carriers count as free where over half of their orbital (or 35%, if that gives a whole number of them) lies on the host's few states nearest the edge, or nearly all on its nearest dozen, and the edge itself holds some. Two filled orbitals that share one such state evenly count as one. The plane waves reach 430 eV, with the PAW files As_GW, C_GW and Ga_d_GW. Levels are from the doped cell's valence edge, and their ranges are over the k-points that were run. The dopant's own are the states with over a quarter of their weight on it, within the energies that were looked at. For these levels, an edge that isn't well defined is taken as the undoped cell's, aligned by the potential at the cores, or, in a cell with no free carriers or partly filled band, as its lowest empty level, if that is higher.", "known_error": "Which of a dopant's carriers are bound, and its own levels, weren't checked against measurements, and one dopant in a cell can't be a mixture of charge states. Mo on 6.25% of In₂O₃'s In sites has no free electrons here in HSE06, though measured Mo-doped films have 2 to 5×10²⁰ cm⁻³. In our tests on F in ZnO and Al in Si, a cutoff of 620 eV with finer grids moved the meta-GGAs' change of gap, Fermi level and mass by at most 1%. For Al in 54 atoms of Si, a finer k-mesh moved HSE06's by 3%, 1% and under 1%. The array's shape matters. For 147 dopants in two shapes of cell, scaled to one concentration, r²SCAN's change of gap differed by a median of 0.012 eV (28% of it), and for one in ten by over 0.04 eV, or more than its own size. ", "r²SCAN, a meta-GGA": {"k_mesh": "3×3×3, through Γ", "spin": "It was started with a moment, and lost it.", "outcome": "The dopant mixes so strongly with the host's conduction band that its electrons are neither clearly free nor clearly bound, so they are given no number, Fermi level or mass.", "conduction_edge": {"note": "It isn't well defined, since the dopant spreads its weight over levels that lie well apart.", "split_between": [{"shift_eV": -0.587, "weight_percent": 29}, {"shift_eV": 0.135, "weight_percent": 66}]}, "valence_edge": {"shift_eV": -0.013, "weight_kept_percent": 98, "on_the_dopant_percent": 0.2}, "next_valleys": [{"band": "conduction", "at": "L", "from_the_edge_when_undoped_eV": 0.41, "change_eV": null}], "conduction_band_at_the_level_that_one_electron_for_each_dopant_would_reach": {"slope_over_the_undoped_band's": 0.75, "at_each_pair_of_k_points": [0.73, 0.74, 0.73, 0.78], "with_only_the_seven_nearest_put_down_to_the_array": 0.69, "with_the_array's_own_slowing": 0.57, "weight_kept_percent": 84, "on_the_dopant_percent": 3.6, "mostly_in_its_shell": "p", "on_the_replaced_atom_when_undoped_percent": 0.9}}, "TASK, a meta-GGA made for band gaps": {"k_mesh": "3×3×3, through Γ", "spin": "It was started with a moment, and lost it.", "outcome": "It gives no free carriers to the host's bands. The Fermi level lies in a partly filled band of the dopant's own making.", "conduction_edge": {"note": "It isn't well defined, since the dopant spreads its weight over levels that lie well apart.", "split_between": [{"shift_eV": -0.832, "weight_percent": 20}, {"shift_eV": 0.101, "weight_percent": 74}]}, "valence_edge": {"shift_eV": -0.009, "weight_kept_percent": 98, "on_the_dopant_percent": 0.2}, "next_valleys": [{"band": "conduction", "at": "L", "from_the_edge_when_undoped_eV": 0.338, "change_eV": null}], "impurity_bands_in_the_gap": [{"mean_eV": 1.21, "range_eV": [0.71, 1.34], "filled_percent": 51, "on_the_dopant_percent": 19, "on_its_neighbours_percent": 32, "can_hold_electrons": 2}], "energies_looked_at_eV": [-1.2, 4.0]}, "LAK, a meta-GGA made for gaps and bonding": {"k_mesh": "3×3×3, through Γ", "spin": "It was started with a moment, and lost it.", "outcome": "It gives no free carriers to the host's bands. The Fermi level lies in a partly filled band of the dopant's own making.", "conduction_edge": {"note": "It isn't well defined, since the dopant spreads its weight over levels that lie well apart.", "split_between": [{"shift_eV": -0.769, "weight_percent": 19}, {"shift_eV": 0.086, "weight_percent": 74}]}, "valence_edge": {"shift_eV": -0.011, "weight_kept_percent": 98, "on_the_dopant_percent": 0.2}, "next_valleys": [{"band": "conduction", "at": "L", "from_the_edge_when_undoped_eV": 0.271, "change_eV": null}], "impurity_bands_in_the_gap": [{"mean_eV": 1.14, "range_eV": [0.65, 1.27], "filled_percent": 51, "on_the_dopant_percent": 18, "on_its_neighbours_percent": 31, "can_hold_electrons": 2}], "energies_looked_at_eV": [-1.2, 3.7]}, "no_result": {"HSE06": "It wasn't run in this cell."}, "agreement": "The methods that give one agree on the number of free carriers."}, "run_times": ["PBEsol relaxation of a doped cell in VASP, 6 runs (64 atoms): 258 to 586 s each on 8 vCPUs (AMD EPYC, Intel Xeon).", "r²SCAN relaxation of a doped cell in VASP, 5 runs (64 to 128 atoms): 1,050 to 12,710 s each on 32 vCPUs (AMD EPYC, Intel Xeon).", "r²SCAN bands of the doped cell in VASP, 2 runs (128 atoms): 2,097 to 10,192 s each on 32 vCPUs (AMD EPYC).", "r²SCAN bands of the undoped cell in VASP (128 atoms): 3,334 s on 32 vCPUs (Intel Xeon).", "TASK bands of the doped cell in VASP (128 atoms): 6,302 s on 32 vCPUs (AMD EPYC).", "TASK bands of the undoped cell in VASP (128 atoms): 2,604 s on 32 vCPUs (AMD EPYC).", "LAK bands of the doped cell in VASP (128 atoms): 4,713 s on 32 vCPUs (Intel Xeon).", "LAK bands of the undoped cell in VASP (128 atoms): 3,151 s on 32 vCPUs (AMD EPYC).", "r²SCAN stress of the doped cell in VASP (128 atoms): 11,324 s on 32 vCPUs (AMD EPYC).", "r²SCAN stress of the undoped cell in VASP (128 atoms): 3,345 s on 32 vCPUs (AMD EPYC)."]}